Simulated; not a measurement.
{"formula": "KNdTe4", "space_group": "P4/nbm", "property": "phonon spectrum", "method": {"name": "harmonic phonons by finite displacements in r²SCAN+rVV10", "program": "Our DFT code for the forces and phonopy 4.13 for the interpolation, with our own scripts for the force constants and sums", "known_error": "In our tests of r²SCAN on insulators without moments, the highest optical frequency at Γ, without any longitudinal shift, was typically 1.3% from the measured one (91 crystals) and the entropy at 298 K 1.2% (62), with nine in ten within about 6 and 4%, but one soft polar mode was 30% too low."}, "notes": ["The force constants are from frozen waves at 6 distinct wavevectors, on a superlattice that is at least 13 Å across.", "The LO–TO splitting is from Born charges and ε∞ found by perturbation theory in our DFT code with r²SCAN.", "The sums over the modes are given whether or not the crystal survives to each temperature, and leave out anharmonicity and thermal expansion.", "The sums also lack the part of the 4f electrons that are held in the core.", "An instability between the calculated wavevectors could be missed, as could a weak one to a uniform strain.", "The Debye temperature is that of a Debye spectrum with the same mean frequency, and can lie far from the usual one, which rests on the sound waves.", "The dispersion's lines are in the reciprocal axes of the conventional cell, and run from Γ up to the wave that doubles the primitive cell. A point with * is interpolated, which is least sure for the lowest branches, and can make a real mode imaginary. At ζ = 0 the longitudinal modes have their shift for that direction.", "Our tests of these vibrations against measurement had no crystal with a partly filled 4f shell in the core.", "The values leave out spin–orbit coupling.", "The remaining notes are on the crystal's structure and ground state.", "Nd is calculated as trivalent, with its 4f electrons held in the core, so their moment and levels are left out. Its PAW file is pslibrary's, regenerated with an added f projector that was set by agreement with VASP.", "Without spin–orbit coupling, a narrow gap in r²SCAN+rVV10 of a compound of Sb, Te, Hg or Tl can be too wide as well as too narrow.", "The ground state's values with spin–orbit coupling are our DFT code's without it, plus the changes that VASP finds in r²SCAN, since our DFT code can't add it with our PAW files that hold 4f electrons in the core."], "values": {"has_imaginary_modes": false, "highest_frequency_cm-1": 181, "optical_frequencies_at_gamma_cm-1": [35, 52, 52, 60, 60, 72, 75, 78, 78, 82, 82, 85, 85, 88, 88, 94, 94, 106, 108, 111, 111, 113, 127, 129, 129, 131, 131, 137, 142, 170, 173, 179, 181], "frequencies_at_zone_boundary_cm-1": {"Z": [22, 22, 34, 40, 53, 53, 59, 59, 67, 67, 72, 75, 80, 80, 83, 83, 85, 85, 102, 102, 108, 112, 112, 113, 117, 129, 129, 129, 129, 133, 142, 153, 171, 171, 179, 181], "R": [36, 36, 51, 51, 52, 52, 61, 61, 66, 66, 73, 73, 85, 85, 86, 86, 86, 86, 97, 97, 101, 101, 110, 110, 121, 121, 125, 125, 137, 137, 138, 138, 175, 175, 176, 176], "X": [41, 41, 52, 52, 56, 56, 60, 60, 66, 66, 73, 73, 78, 78, 80, 80, 86, 86, 95, 95, 105, 105, 110, 110, 117, 117, 130, 130, 133, 133, 142, 142, 176, 176, 176, 176], "M": [44, 44, 48, 48, 49, 49, 53, 53, 57, 57, 69, 69, 85, 85, 88, 88, 89, 89, 97, 97, 101, 101, 111, 111, 119, 119, 130, 130, 133, 133, 140, 140, 173, 173, 174, 174], "A": [45, 45, 52, 52, 58, 58, 59, 59, 61, 61, 64, 64, 74, 74, 79, 79, 93, 93, 101, 101, 107, 107, 108, 108, 124, 124, 129, 129, 130, 130, 135, 135, 173, 173, 174, 174]}, "dispersion_cm-1": {"(ζ, 0, 0)": {"ζ = 0": [0, 0, 0, 35, 52, 52, 60, 60, 72, 75, 78, 79, 82, 83, 85, 85, 88, 88, 94, 95, 106, 108, 111, 111, 113, 127, 129, 129, 131, 137, 142, 147, 170, 173, 179, 181], "ζ = 1/4*": [16, 28, 39, 45, 49, 55, 59, 61, 66, 73, 75, 77, 79, 80, 81, 82, 88, 97, 97, 99, 100, 108, 111, 111, 112, 124, 127, 130, 131, 140, 141, 143, 172, 172, 179, 179], "ζ = 1/2": [41, 41, 52, 52, 56, 56, 60, 60, 66, 66, 73, 73, 78, 78, 80, 80, 86, 86, 95, 95, 105, 105, 110, 110, 117, 117, 130, 130, 133, 133, 142, 142, 176, 176, 176, 176]}, "(ζ, ζ, 0)": {"ζ = 0": [0, 0, 0, 35, 52, 52, 60, 60, 72, 75, 78, 79, 82, 83, 85, 85, 88, 88, 94, 95, 106, 108, 111, 111, 113, 127, 129, 129, 131, 137, 142, 147, 170, 173, 179, 181], "ζ = 1/4*": [27, 28, 48, 48, 50, 54, 60, 63, 64, 70, 72, 73, 74, 79, 81, 86, 90, 91, 97, 100, 103, 107, 110, 110, 114, 122, 130, 130, 130, 140, 141, 141, 172, 173, 178, 178], "ζ = 1/2": [44, 44, 48, 48, 49, 49, 53, 53, 57, 57, 69, 69, 85, 85, 88, 88, 89, 89, 97, 97, 101, 101, 111, 111, 119, 119, 130, 130, 133, 133, 140, 140, 173, 173, 174, 174]}, "(0, 0, ζ)": {"ζ = 0": [0, 0, 0, 35, 52, 52, 60, 60, 72, 75, 78, 78, 82, 82, 85, 85, 88, 88, 94, 94, 106, 108, 111, 111, 113, 129, 129, 131, 131, 137, 141, 153, 170, 173, 179, 181], "ζ = 1/4*": [15, 15, 23, 38, 53, 53, 59, 59, 72, 73, 73, 75, 80, 80, 84, 84, 88, 88, 98, 98, 108, 111, 112, 112, 113, 129, 129, 130, 130, 135, 141, 153, 171, 173, 179, 181], "ζ = 1/2": [22, 22, 34, 40, 53, 53, 59, 59, 67, 67, 72, 75, 80, 80, 83, 83, 85, 85, 102, 102, 108, 112, 112, 113, 117, 129, 129, 129, 129, 133, 142, 153, 171, 171, 179, 181]}}, "density_of_states": {"bin_width_cm-1": 10, "percent_of_modes": [0, 1, 2, 2, 7, 8, 8, 9, 11, 7, 9, 6, 6, 10, 3, 0, 0, 11, 0]}, "mean_frequency_cm-1": 98, "mean_frequency_by_element_cm-1": {"K": 106, "Nd": 104, "Te": 95}, "debye_temperature_of_the_mean_frequency_K": 188, "widest_gap_cm-1": 17, "branch_groups": [{"branches": 32, "range_cm-1": [0, 153], "kinetic_energy_percent": {"Te": 63, "K": 19, "Nd": 19}}, {"branches": 4, "range_cm-1": [170, 181], "kinetic_energy_percent": {"Te": 99}}], "zero_point_energy_meV_per_atom": 18.3, "vibrational_free_energy_meV_per_atom": {"50 K": 17, "100 K": 9, "200 K": -22, "298 K": -64, "600 K": -239, "1000 K": -531}, "vibrational_entropy_J_per_K_mol_atoms": {"50 K": 8.7, "100 K": 21.0, "200 K": 36.6, "298 K": 46.3, "600 K": 63.5, "1000 K": 76.2}, "isochoric_heat_capacity_J_per_K_mol_atoms": {"50 K": 13.8, "100 K": 20.8, "200 K": 23.8, "298 K": 24.4, "600 K": 24.8, "1000 K": 24.9}, "isochoric_specific_heat_at_298_K_J_per_g_K": 0.211, "mean_on_site_force_constant_N_per_m": {"K": 27, "Nd": 105, "Te": 82}, "rms_displacement_along_one_axis_at_298_K_Å": {"K": 0.155, "Nd": 0.11, "Te": 0.12}, "rms_displacement_along_one_axis_at_0_K_Å": {"K": 0.067, "Nd": 0.038, "Te": 0.042}, "rms_displacement_by_axis_at_298_K_Å": {"K": {"c": 0.135, "perpendicular to c": 0.164}, "Nd": {"c": 0.128, "perpendicular to c": 0.101}, "Te": {"c": 0.135, "perpendicular to c": 0.112}}}, "structure": {"origin_choice": 2, "cell": {"a": 6.921, "c": 8.686}, "sites": [["K", "2a", 0.25, 0.25, 0], ["Nd", "2b", 0.25, 0.25, 0.5], ["Te", "8m", 0.1073, 0.8927, 0.2807]], "relaxed_in": "r²SCAN+rVV10", "starting_structure": "a measured one from the Crystallography Open Database"}, "ground_state": {"method": "r²SCAN+rVV10", "program": "our DFT code", "energy_above_hull_meV_per_atom": 0, "magnetic_order_without_4f_moments": "none"}, "notes_on_the_results": {"notes": ["The optical frequencies at Γ are without the shift of the longitudinal modes, which takes none above the highest.", "The zone's boundary is listed only where a wave doubles the cell. The softest mode there has 77% of its kinetic energy on Te and 23% on Nd, and moves the atoms mostly perpendicular to c."]}, "run_times": {"this_property": ["Our DFT code, r²SCAN+rVV10 single point, 28 runs: from 16 s (12 atoms, 6×6×6 k-mesh) to 2.5 min (24 atoms, 108 k-points) on 16 vCPUs (AMD EPYC), summing to 44 min.", "Our DFT code, r²SCAN DFPT permittivity and Born charges with their ground state (12 atoms, 64 k-points, 240-point k-mesh for the field's response in a reduced basis): 6.5 min on 16 vCPUs (AMD EPYC).", "phonopy, phonon spectrum and thermal properties from given force constants (12 atoms): 2 s on 4 vCPUs (AMD EPYC).", "phonopy, phonon density of states from given force constants (12 atoms): 2 s on 4 vCPUs (AMD EPYC).", "phonopy, phonon dispersion from given force constants (12 atoms): 2 s on 4 vCPUs (AMD EPYC).", "Together these used 13 vCPU-hours."]}}